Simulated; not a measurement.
{"formula": "Sb2OF8", "space_group": "C2/m", "property": "effective masses", "method": {"name": "r²SCAN+rVV10 without spin–orbit coupling or phonons, as the bare bands' conductivity masses, averaged over each edge's carriers at 300 K", "program": "The DFT code and BoltzTraP2 26.3.1", "known_error": "We have no test on bands as narrow as its holes', whose masses depend strongly on the functional, and whose real carriers often hop as small polarons, while in our tests the electrons' masses of 12 semiconductors were 8% off HSE06's."}, "notes": ["The layers lie in the ab plane.", "A carrier's mass is the harmonic mean over directions.", "The distance to the next band is the least at one k-point, among the states within 0.1 eV of the edge.", "Values are capped at 50 mₑ. A heavier mass is only rough, and the interpolation's noise can make it far too light.", "The remaining notes are on the crystal's structure and ground state.", "The gap of a halide in r²SCAN+rVV10 is typically 25 to 35% too narrow, by our tests."], "values": {"electron_mass_mₑ": 0.72, "electron_masses_by_direction_mₑ": {"along b": 0.54, "at 4° from a": 0.62, "at 4° from the normal to the ab plane": 1.4}, "electron_mass_within_layers_mₑ": 0.58, "electron_density_of_states_mass_mₑ": 0.76, "effective_density_of_conduction_states_at_300_K_per_cm3": 1.7e+19, "conduction_bottom_at": "Γ", "distance_to_the_next_conduction_band_eV": 2.62, "hole_mass_mₑ": 3.8, "hole_masses_by_direction_mₑ": {"along b": 1.8, "along a": 4.0, "normal to the ab plane": "over 50"}, "hole_mass_within_layers_mₑ": 2.5, "hole_density_of_states_mass_mₑ": 7.4, "effective_density_of_valence_states_at_300_K_per_cm3": 5e+20, "valence_top_at": "Γ", "distance_to_the_next_valence_band_eV": 0.34}, "structure": {"cell": {"a": 10.249, "b": 6.409, "c": 5.73, "beta": 112.86}, "sites": [["Sb", "4i", 0.1839, 0, 0.0019], ["O", "2a", 0, 0, 0], ["F", "4i", 0.1328, 0, 0.6555], ["F", "4i", 0.282, 0, 0.3493], ["F", "8j", 0.1462, 0.3149, 0.998]], "relaxed_in": "r²SCAN+rVV10", "starting_structure": "a calculated one from the Alexandria database"}, "ground_state": {"method": "r²SCAN+rVV10", "program": "dft", "energy_above_hull_meV_per_atom": 77, "magnetic_order": "none"}, "notes_on_the_results": {"notes": ["Holes, whose edge lies at Γ: 1.82 mₑ along b, 3.99 along a and 2900 normal to the ab plane, with a harmonic mean of 3.76. Within the layers the mass runs from 1.82 mₑ along b to 3.99 along a, with a harmonic mean of 2.50. Their density-of-states mass, with all bands and valleys, is 7.36 mₑ. At the edge's own wavevector, the next band lies 0.43 eV lower. Among the states within 0.1 eV of the edge, that vertical distance falls to about 0.34 eV.", "The remaining notes are on the crystal's structure and ground state.", "Another structure of this formula, one from the Materials Project in space group P2/c, whose strongest bonds, judged by their lengths, form chains, lies 18 meV per atom below the crystal."]}, "run_times": {"this_property": ["r²SCAN+rVV10 single point with band energies, 5 runs (11 atoms, 60 k-points): from 7 s (bands at 95 k-points) to 13 s (bands at 320 k-points) on 16 vCPUs (AMD EPYC), summing to 45 s.", "r²SCAN+rVV10 single point with band energies (11 atoms, 60 k-points, bands at 1 k-point): 8 s on 4 vCPUs (Intel Xeon).", "BoltzTraP2, band interpolation and Boltzmann transport (11 atoms, 3 bands, 433 irreducible k-points): 6 s on 4 vCPUs (AMD EPYC).", "Together these used 13 vCPU-minutes."]}}